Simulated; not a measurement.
{"film": "amorphous In–Ga oxide (In:Ga = 2:1)", "defect": "one F in place of an O", "series": "F atoms in place of O in amorphous In–Ga oxide (In:Ga = 2:1), from site to site", "method": "Plane-wave PAW DFT in our DFT code, at the one k-point (¼, ¼, ¼) and at the film's own fixed lattice. r²SCAN found the structures, with the middle of a smooth cutoff at 330 eV in the searches and then at 540 eV. HSE06, DD-PBE0 and HISS are single points at those structures, at 510 eV. DD-PBE0 has 1/ε∞ = 0.259 of exact exchange, by the film's calculated ε∞, and HISS is a double range-separated hybrid. An even number of electrons was relaxed without spin, and then tested for a lower magnetic state in r²SCAN, but not in the hybrids. \"HSE06, relaxed\" is no single point, but has each structure converged again in HSE06. At each charge DFT relaxed starting structures about the site. Where a first round of those gave a form of the wanted sort, with an even number of electrons, a learned potential proposed more. The lowest form of that sort was taken, which needn't be the lowest in the cell. Where hops were searched, it then settled, step by step, into any lower minimum that it reaches with its charge kept, either over less than 0.2 eV or, if that minimum is no hop away, by a way no higher than its lowest hop. The film wasn't annealed about it. At +1 it's the ion F⁻ at the chosen O's site, or within 2.5 Å of it. At −1, r²SCAN searched for a form that traps two further electrons on metals, of which one lies within 4.2 Å of that site or of the ion. Where there is none, or the level (+1/−1) lies over the conduction edge, it's a shallow donor as far as this search shows, and any such trap is at most metastable. Its starts had the ion at or beside its site, so that form and level are for an ion that has had no time to diffuse away. Parting into a neutral vacancy and a distant ion is often lower, and is estimated apart, where both were calculated. That adds the vacancy's formation energy to that of the added ion that is its cell's lowest in r²SCAN, with no interaction or barrier. Charge 0 wasn't searched, since all three traps of one electron that we tested gave it to the band in a larger cell. A formation energy has the Fermi level at the same method's conduction edge, counts F from ½F₂ and O from ½O₂ at rest, and has Kumagai and Oba's correction for a charge's images. A level (q/q′) is the Fermi level at which those charges' lowest forms tie. Unless they say otherwise, levels are counted from the same method's conduction edge in the perfect cell, with its atoms at rest, so a positive one is in the band. The valence edge is that cell's highest filled level, and a level under it means that the holes would rather be in the band. Two charges' forms may lie at different places, and what is calculated from both then includes the energy of that move. The edges are from a 2×2×2 mesh through Γ. Electrons that spread over more than a quarter of the atoms are the band's, and give no value. Atoms' charges and spins, lengths and harmonic wavenumbers are r²SCAN's, the last with all but the defect's own atoms held. A free energy adds the ideal gases, those atoms' modes and an O₂'s spin states, less the chosen O's three modes for each O of the film that those atoms include or replace, and no other change in the film's vibrations or edges. To see whether the glass itself had relaxed, each of r²SCAN's forms was undone and relaxed, which can miss a gain. A form one hop away wasn't, and may include one. It's the end of a hop that was recorded, and others may end lower. In, Ga and Zn count as bonded to O, F or N within 2.65, 2.35 and 2.5 Å, and to Cl within 0.35 more. Two anions are bonded within 2.1 Å, or 2.3 with Cl. A metal's count of O leaves out an added O₂. Its bond to O is broken or made if it passes that length by 0.15 Å on both sides. Coordinates are in Å from the middle of the defect's anions, or from the O that has most of a lone hole, as are a form's distances to the chosen site and to other forms. The film's change leaves out any atom that is added or taken out, with its bonds.", "film's_making": "The film is modelled by 8 cubic, periodic and stoichiometric cells of 180 atoms, with no surface and no hydrogen of their own. A learned potential cooled each from a melt, at 10 K/ps from 1,900 to 700 K, at no pressure. r²SCAN relaxed the cells to zero pressure, though a cube keeps a shear stress of about 1 GPa, and aged them: it put a vacancy (neutral, and +2) or a proton at each O, or a hydride beside each metal atom, relaxed, undid that and relaxed again, and kept any form that was over 0.04 eV lower with no O–O or metal–metal bond. A wider search can still find lower ones. A sputtered or ALD film isn't made so, and its structure may differ.", "known_errors": "At 30 sites of ten such defects in three compositions, r²SCAN's search was repeated with up to twice the starts and other random shakes. Of their 55 forms, 51 kept their energy within 0.05 eV. The other four differed by 0.3 to 0.5 eV (20 to 35% of r²SCAN's mean gap), two each way, so a search can miss a lower form. The two that fell were among the five traps beside F or Cl, so the level (+1/−1) may well be too high, there by 0.15 eV. In cells four times as large, relaxed again in r²SCAN at the lower cutoff and with no new search, 55 formation energies moved by 0.13 eV, and 39 levels by 0.12 (root mean squares; both about 9% of that gap). Those of charged added O, of two holes and of two trapped electrons moved by up to 0.5. At the same structures, 16 r²SCAN levels differed in VASP by 0.04 eV, and 47 formation energies by 0.08 (root mean squares; 3 and 6% of that gap). From each method's conduction edge, 27 two-electron levels of added O, and of N, F or Cl in an O's place, lay on average 0.60 eV higher in r²SCAN than in the RPA with G₀W₀'s edge, and 0.42 higher in HSE06 (20 and 14% of G₀W₀'s gap). DD-PBE0's and HISS's differed from the RPA's by 2 and 4% of it (root mean squares).", "lab_check": "No energy or level of this defect in an amorphous film was compared with a measurement, so those and their trends with composition are unchecked. In crystals, the enthalpies of making ZnF₂ and GaF₃ from their metals' oxides and F₂, with O₂ given off, were compared with measured ones, at 298 K and with r²SCAN's harmonic modes. HSE06's were 2.5% off (0.05 eV for each F; a root mean square), within our bar of 0.2 eV, r²SCAN's and DD-PBE0's 3%, and HISS's 6%. In crystalline In₂O₃ and ZnO, r²SCAN's search found no form that traps further electrons. That agrees with measured films of In₂O₃ and (Mg,Zn)O, in which F is a shallow donor, though most of their F gives no carrier. HSE06's gap of amorphous InGaZnO₄ is 21% under measured ones, and DD-PBE0's and HISS's are 8 to 9% over.", "cell": {"atoms": "In48 Ga24 O108", "side_Å": 13.2, "film's_density_g/cm³": 6.44}, "site": "cell 5, site 170 (InGa2), an O that was chosen at random, apart from its cell's others", "that_O_in_the_perfect_film": {"its_metals_(and_how_many_O_each_has)": "Ga at 1.92 Å (5 O), Ga at 1.94 Å (4 O), In at 2.06 Å (5 O)", "Bader_charge_e": -1.29, "electron's_potential_energy_over_the_mean_at_O_eV": -0.23, "atoms_within_3.5_Å_of_it_xyz": "O 0.00 0.00 0.00; Ga -1.49 -0.47 1.12; Ga -0.35 0.16 -1.90; In 1.80 -0.98 0.19; O -1.70 -2.08 0.18; O -2.79 0.54 0.19; O 1.26 -0.46 -2.63; O -0.79 1.93 -2.19; O -1.68 -0.92 -2.51; O -0.50 3.16 0.23; O 2.96 0.22 1.45; O 2.27 2.09 -1.20; O -1.82 0.67 2.70; O 1.38 -3.01 -0.37; In -2.24 2.39 -0.65; O 0.90 -0.01 3.37"}, "cell's_gap_eV": {"r²SCAN": 1.41}, "calculated_static_permittivity_in_the_correction": 14.8, "charges": [{"charge": "+1", "starting_structures": "42", "it_is": "a fluoride ion", "its_anions": [{"atom": "F", "its_metals_(and_how_many_O_each_has)": "Ga at 1.92 Å (4 O), In at 2.24 Å (5 O)", "Bader_charge_e": -0.79}], "from_the_chosen_site_Å": 1.03, "film's_change": {"furthest_move": "Ga by 1.22 Å", "move_over_0.5_Å": "1 Ga, 7 O and 1 In", "bonds_broken": "5 In–O", "bonds_made": "4 In–O and 1 Ga–O"}, "atoms_within_3.5_Å_xyz": "F 0.00 0.00 0.00; Ga -1.52 -1.12 0.37; In 1.34 -1.40 -1.13; O -0.68 -2.21 -0.95; O 2.60 -0.42 0.40; O -1.94 -0.12 1.98; O -0.42 2.71 -0.55; O -2.79 -0.19 -0.65; Ga 2.09 0.56 1.89; O 0.83 -0.59 2.74; In -2.11 1.70 -1.31; O 0.88 2.08 2.47; O -0.79 1.47 -2.93; O 2.28 1.46 -2.04", "its_own_atoms'_wavenumbers_cm⁻¹": [410, 304, 178], "formation_energy_eV": {"r²SCAN": -1.98}, "of_which_the_images'_correction_in_r²SCAN_eV": 0.04, "to_add_for_a_free_energy_eV": {"against": "1 bar of F₂ and 0.2 bar of O₂"}}, {"charge": "−1", "starting_structures": "43, of which 39 shared their charge with a band, or had no bond to hold it", "it_is": "a fluoride ion, with two electrons trapped near it", "its_anions": [{"atom": "F", "its_metals_(and_how_many_O_each_has)": "Ga at 1.87 Å (4 O), In at 2.25 Å (4 O)", "Bader_charge_e": -0.8}], "trapped_electrons": {"of_the_highest_filled_level": "Ga with 3 O has 18% (and gains 0.55 e), In with 4 O has 17% (and gains 0.45 e)", "closest_of_those_metals": "Ga–In at 2.66 Å, against 3.21 in the perfect film"}, "from_the_chosen_site_Å": 1.28, "film's_change": {"furthest_move": "O by 0.91 Å", "move_over_0.5_Å": "2 O and 1 In", "bonds_broken": "3 In–O", "bonds_made": "2 In–O"}, "atoms_within_3.5_Å_xyz": "F 0.00 0.00 0.00; Ga -1.56 -1.04 0.09; In 1.39 -1.18 -1.33; O -1.98 0.08 1.70; O 0.94 -0.57 2.42; O -0.84 -2.30 -1.10; O 2.74 -0.31 0.15; Ga 2.18 0.67 1.63; O -0.48 2.70 -0.96; O -2.75 -0.10 -1.00; O 0.84 2.14 2.08; In -0.48 0.78 3.16; Ga -0.16 -0.27 -3.29; In -2.18 1.79 -1.78", "its_own_atoms'_wavenumbers_cm⁻¹": [433, 309, 183], "trapped_electrons'_Kohn–Sham_level_from_the_conduction_edge_eV": {"r²SCAN": 0.13}, "formation_energy_eV": {"r²SCAN": 0.86}, "of_which_the_images'_correction_in_r²SCAN_eV": 0.1, "to_add_for_a_free_energy_eV": {"against": "1 bar of F₂ and 0.2 bar of O₂", "100 °C": -0.06}}], "between_the_charges'_forms_in_r²SCAN_Å": {"+1 and −1": 0.4}, "levels_from_the_conduction_edge_eV": {"(+1/−1)": {"r²SCAN": 1.42}}, "stablest_of_these_charges_at_the_conduction_edge,_before_any_hop": {"r²SCAN": "+1"}, "those_methods_agree_on_it": true, "energy_of_filling_it_from_½F₂,_with_electrons_at_the_conduction_edge_eV": {"from charge 0 to +1": {"r²SCAN": -4.97}, "from charge +2 to +1": {"r²SCAN": -3.51}}, "if_it_parts_into_that_vacancy_and_a_distant_ion": {"added_ions_compared_in_this_cell": 2, "formation_energy_of_the_lowest_at_−1_eV": {"r²SCAN": -2.96}, "its_sum_with_the_neutral_vacancy's_eV": {"r²SCAN": 0.02}, "that_sum_over_the_searched_form_at_−1_eV": {"r²SCAN": -0.84}, "level_(+1/−1)_with_that_sum,_from_the_conduction_edge_eV": {"r²SCAN": 1.0}}, "notes": ["At charge +1, the film doesn't go back once the defect is undone, but in r²SCAN stays 0.25 eV over where it began.", "At charge −1, in r²SCAN, the highest filled level lies over the conduction edge or within 0.3 eV of it, so in a larger cell the band may take its electrons.", "At charge −1, relaxing in HSE06 led to another structure, with a move of 1.5 Å, so that has no value.", "In r²SCAN, HSE06, DD-PBE0 and HISS it's a shallow donor here, unless the ion can leave its site behind, and this form at −1 is at most metastable.", "HSE06's relaxation of the perfect film moved an atom by 0.6 Å, so its formation energies may include a change of the film's own."], "note_on_the_runs": "A run of rough relaxations has up to four, with the time of all and the steps of the longest.", "run_times": ["rough r²SCAN relaxations of a search, in our DFT code, 41 runs (180 atoms): 135 to 2,399 s each on 4 vCPUs (AMD EPYC, Intel Xeon).", "relaxations with a learned potential, and not DFT (180 atoms): 6 s on one shared H100.", "r²SCAN relaxation and single point, in our DFT code, 5 runs (180 atoms): 265 to 608 s each on 8 vCPUs (AMD EPYC, Intel Xeon).", "single points in HSE06, DD-PBE0, HISS, with the search for lower states, in our DFT code, 2 runs (180 atoms): 47 to 58 s each on one H100.", "HSE06 relaxation and single point, in our DFT code, 2 runs (180 atoms): 32 to 37 s each on one H100.", "r²SCAN force constants by finite differences, in our DFT code, 3 runs (180 atoms): 195 to 390 s each on 8 vCPUs (AMD EPYC).", "the molecule F₂ in each method, with its modes, in our DFT code (2 atoms): 170 s on 8 vCPUs (AMD EPYC).", "the molecule O₂ in each method, in our DFT code (2 atoms): 82 s on one H200.", "rough r²SCAN relaxations of a search, in our DFT code (180 atoms): 73 s on 8 vCPUs (AMD EPYC).", "single points in HSE06, DD-PBE0, HISS, with the search for lower states, in our DFT code (180 atoms): 40 s on one H200.", "HSE06 relaxation and single point, in our DFT code (180 atoms): 22 s on one H200.", "single points in r²SCAN, HSE06, DD-PBE0, HISS, with the search for lower states, in our DFT code (180 atoms): 133 s on one H200.", "single points in HSE06, with the search for lower states, in our DFT code (180 atoms): 39 s on one H200."]}